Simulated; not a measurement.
{"formula": "Cd5Te4S", "space_group": "R3m", "property": "surface energy and band edges", "of": {"face": "(1 1 -2 0)", "termination": "Cd5Te4S, with Cd5Te4S at 2.26 Å beneath it as cut"}, "method": {"name": "r²SCAN+rVV10 on a slab, with HSE06 for the band edges that are marked so", "program": "dft", "known_error": "In our tests on ten faces, ionisation energies were on average 0.4 eV off in HSE06 and 0.8 in r²SCAN, and up to 1.1 and 1.7 too low (MgO), and seven faces' affinities 0.3 and 0.4 eV off on average, and up to 0.9 and 1.2; the surface energy is untested."}, "notes": ["The cut breaks 5.5 Cd–Te (2.80 Å) and 1.4 Cd–S (2.67 Å) bonds per nm², for the two new faces together.", "The slab is bare and stoichiometric. A learned potential (PET-OMat) chose its cut and starting positions, from which r²SCAN+rVV10 relaxed it, with its middle held. A reconstruction may have been missed.", "The remaining notes are on the crystal's structure and ground state.", "Without spin–orbit coupling, a narrow gap in r²SCAN+rVV10 of a compound of Sb, Te, Hg or Tl can be too wide as well as too narrow.", "With spin–orbit coupling a gap in r²SCAN+rVV10 is usually too narrow, so it needn't be nearer the real one than the gap without."], "caution": "Some of these results are doubtful; see the notes after them.", "values": {"surface_energy_J_per_m2": 0.33, "ionisation_energy_eV": 5.44, "electron_affinity_eV": 4.74, "ionisation_energy_hse06_eV": 5.66, "electron_affinity_hse06_eV": 4.53, "gap_at_face_eV": 0.7, "tensile_surface_stress_averaged_over_directions_N_per_m": 0.4, "outer_atoms_move_out_from_slab_middle_A": {"Cd": {"least": -1.04, "greatest": -0.39}, "Te": {"least": 0.3, "greatest": 0.42}, "S": -0.54}}, "structure": {"cell": {"a": 4.513, "c": 55.361}, "sites": [["Cd", "3a", 0, 0, 0], ["Cd", "3a", 0, 0, 0.1949], ["Cd", "3a", 0, 0, 0.3898], ["Cd", "3a", 0, 0, 0.5974], ["Cd", "3a", 0, 0, 0.7923], ["Te", "3a", 0, 0, 0.1441], ["Te", "3a", 0, 0, 0.5466], ["Te", "3a", 0, 0, 0.7416], ["Te", "3a", 0, 0, 0.949], ["S", "3a", 0, 0, 0.3441]], "relaxed_in": "r²SCAN+rVV10", "starting_structure": "a calculated one from the Materials Project", "slab": {"atoms": 80, "thickness_A": 18.1, "surface_cell": {"a": 7.82, "b": 18.64, "gamma": 82.0}}}, "ground_state": {"method": "r²SCAN+rVV10", "program": "dft", "energy_above_hull_meV_per_atom": 31, "magnetic_order": "none"}, "notes_on_the_results": {"notes": ["Relaxing moves Cd atoms by up to 1.2 Å, so the values are of a face that has rearranged, and may no longer end as it was cut.", "The values leave out spin–orbit coupling, which takes the crystal's gap from 0.70 to 0.44 eV, and can move both band edges."]}, "run_times": {"this_property": ["The learned potential PET-OMat, first guess at the structure, which DFT may not use (10 atoms): 12 s on 4 vCPUs (AMD EPYC).", "The learned potential PET-OMat, screening and relaxations of candidate slabs, 4 runs (at most 128 atoms): from 68 s (1 face) to 3.9 min (14 faces) on 16 vCPUs (AMD EPYC), summing to 8.9 min.", "r²SCAN+rVV10 relaxation in a fixed cell (50 atoms, 6 k-points, cell with vacuum, 4 steps): 61 s on 16 vCPUs (AMD EPYC).", "r²SCAN+rVV10 relaxation in a fixed cell (50 atoms, 5 k-points, cell with vacuum, 4 steps): 6 s on one H100 GPU.", "r²SCAN+rVV10 single point, 5 runs: from 36 s (10 atoms, 128 k-points) to 7.8 min (50 atoms, 8 k-points, cell with vacuum) on 4 vCPUs, summing to 11 min.", "r²SCAN+rVV10 single point (50 atoms, 7 k-points, cell with vacuum): 5 s on one H100 GPU.", "r²SCAN+rVV10 relaxation in a fixed cell, 2 runs (80 atoms, cell with vacuum): 4.1 min (5 k-points, 5 steps) and 4.3 min (6 k-points, 6 steps) on 16 vCPUs (Intel Xeon).", "r²SCAN+rVV10 single point, 15 runs: from 36 s (50 atoms, 4 k-points, cell with vacuum) to 14 min (80 atoms, 21 k-points, cell with vacuum) on 16 vCPUs, summing to 64 min.", "r²SCAN+rVV10 single point with band energies, 2 runs (80 atoms, cell with vacuum): 5.6 min (8 k-points, bands at 11 k-points) and 7.9 min (7 k-points, bands at 13 k-points) on 16 vCPUs (Intel Xeon).", "r²SCAN+rVV10 single point with band energies, 2 runs (10 atoms, bands at 1 k-point): 22 s (64 k-points) and 27 s (100 k-points) on 4 vCPUs (Intel Xeon).", "HSE06 single point (10 atoms, 64 k-points): 22 s on 16 vCPUs (AMD EPYC).", "HSE06 single point, 2 runs (50 atoms, cell with vacuum): 7.3 min (3 k-points) and 8.5 min (4 k-points) on 16 vCPUs (Intel Xeon).", "Together these used 31 vCPU-hours and 11 s of an H100.", "These runs were for 6 cuts of its faces together."]}}